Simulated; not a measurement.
{"title": "A matched pair for the selective deposition of HfO₂: Hf(NMe₂)₄, with thiophene as the inhibitor, on W(110) and on Si₃N₄", "precursor": "Hf(NMe₂)₄ [tetrakis(dimethylamido)hafnium]", "inhibitor": "thiophene", "series": ["Selective deposition: each precursor, after thiophene, on two surfaces. The first is bare W(110), and the second is amorphous Si₃N₄ with 4.3 NH₂ and 4.3 NH per nm²", "Selective deposition: Hf(NMe₂)₄ [tetrakis(dimethylamido)hafnium], after each inhibitor, on two surfaces. The first is bare W(110), and the second is amorphous Si₃N₄ with 4.3 NH₂ and 4.3 NH per nm²"], "method": "Plane-wave PAW DFT, on periodic slabs. Learned potentials quenched any glass and proposed the poses and paths, and r²SCAN+rVV10 refined the lowest, so it gives the structures, bond lengths and charges. The other functionals' energies are single points on those structures, with hybrids only where the slab has a gap. A lower pose or path may exist, and only a few sorts of first reaction were searched. On a layer those were up to three sorts at what is left of the surface, and one attack on the inhibitor.", "known_errors": "Such calculations failed our test of whether they predict a measured selectivity. A kinetic rule, which we fixed beforehand, turned their energies into a call of growth on one surface, on the other, or with no selectivity. It was right for 22 of 50 published cases (44%), where always saying “no selectivity” is right for 25. Of the 25 selective cases it got 6 and had 3 backwards, and it called 9 of the other 25 selective. Where all the functionals agreed it was right for 19 of 38. On 24 further cases it got 11, as does that same guess. This tests the slabs, the energies and that rule together, and says nothing of any one energy's accuracy. The simpler comparisons of rates that are given here weren't tested themselves, and neither they nor the methods' agreement should be read as a forecast of whether or where a film grows. Each surface is one small, ideal patch, which is taken to stay as it is. A rate is that of the most reactive site that was found, however scarce, so a face with few such sites can seem as reactive as one with many. Steps, grain boundaries, dirt, later reactions, the precursor's decomposition in the gas and the growth of nuclei are left out, so a ratio of first steps' rates isn't a film's selectivity. This method's transition states missed our check against measurements: r²SCAN+rVV10 put 18 of 19, mostly of small molecules on silicon and metals, lower against the gas than experiments do, and was off by 0.38 eV on average (76% of their mean size, or 3.7 decades in a rate at 250 °C), and rev-vdW-DF2 by 0.30 eV (59%). A second check judged r²SCAN+rVV10's mean errors by pass marks that we fixed beforehand. Its measurements are mostly of small molecules, and its desorptions mostly of weakly bound ones, near 200 K. The 55 free-energy barriers to desorption from metals were 22% off, mostly too high, which passes, but is no better than guessing one value for all (rev-vdW-DF2 was 30% off, mostly too low, and misses). Without Au and Ag r²SCAN+rVV10's error is 32%, which would miss. The 31 on bare oxides and graphite were 18% off, which passes (rev-vdW-DF2 was 29% off, and misses). The 20 prefactors of desorption were 1.5 decades off, mostly too high, which only just passes, but is no better than guessing one value for all. The 16 free-energy barriers to a first reaction on metals were 26% off, mostly too low, which misses (rev-vdW-DF2 was 26% off, mostly too low, and misses). The 14 free-energy barriers to a layer's decomposition on metals were 51% off, mostly too high, which misses, and is no better than guessing one value for all (rev-vdW-DF2 was 50% off, and misses). The worst was four times too high, in a perfect layer that left its fragments no free site, and 3 more layers gave no value. The 10 chances that a precursor reacts at a collision were 4.2 decades off, too high in 8, which misses, and is no better than guessing one value for all (rev-vdW-DF2 was 4.0 decades off, too high in 8, and misses). About half of those references are our estimates from the dose that saturates a face, whereas the calculation is for its best site. The 12 chances that H₂ or CH₄ reacts at a collision with a metal were 1.6 decades off, too high in 12, which passes (rev-vdW-DF2 was 1.0 decades off, too high in 10, and passes). The 43 full layers' densities were 27% off, which misses. On metals the outcome was right for 42 of 43 molecules that react on heating, and 18 of 27 that leave whole, which misses. Another 5 of its slowest cases hadn't ended. No rate was checked for a precursor of Mo, Ru or Hf, on a native oxide, or for any precursor on a layer. The Si₃N₄ slab isn't in its lowest form. The values here count from the slab as it was prepared, unless they say otherwise.", "definitions": "Energies are electronic ones, in eV, with no zero-point term. A binding energy, a top and a reaction energy count from the surface and the molecule apart, and are negative where they lie lower. A reaction's top is its highest saddle, or what stands in for one, and its products may lie higher still. Its barrier is that top above the whole molecule's bound state, as it's given. No barrier was searched between that state and the gas or a path's start, so the desorption barrier is taken as the binding's size. A reaction's values are those of the site where its path was followed, and its product may lie lower at another. A table of the fastest reaction's rates takes each method's own fastest at each temperature. But on a layer each reaction's way in from the gas was followed too, and gives the top where it's the harder step. A star marks what is bound to the surface, and ·H a molecule or ligand that has taken up a hydrogen.", "rates": {"about": "Rates are by transition-state theory, from each named method's energies on r²SCAN+rVV10's structures, with a value for each temperature. The spread is the range of the methods' logarithms. rev-vdW-DF2 and optB88-vdW are close kin, so their agreement shows little. Gases are ideal, with their translation, rigid rotation, symmetry number and spin. Calculated vibrations are r²SCAN+rVV10's harmonic ones, of the whole molecule and of the surface's light atoms that it engages. A small imaginary one counts as real, and any under 50 cm⁻¹ is raised to that. Estimated vibrations come from a rule of ours, which turns a gas's rigid motions into soft vibrations and is fitted to calculated ones, so their prefactors are only typical ones. On 919 calculated states, most of them outside that fit, it misses the free energy's thermal part by 12% on average (about 13-fold in a rate at 280 °C), and by far more with bulky ligands, so it's shifted to match a like calculated state where there is one. For a bulky precursor that is bonded or reacting on an insulator's layer, that shift instead comes from fits of ours to how tightly its structure is held, made on about 4,000 calculated states. With each face left out in turn, they miss those states' thermal part by 5% on average (about threefold in a rate at 250 °C). They're less sure in the most crowded states, and at a top that is no saddle. On a conductor's layer the same fits are used, and are less sure, since they were made on insulators. They're corrected there by half of their mean miss on the clean face, for that precursor or else for others. Every site is taken to cover 0.2 nm², to match the calculated one, to ignore its neighbours and to trap each molecule that strikes it while it's empty. Desorption follows from that by detailed balance. “At once” marks a constant over kT/h, about 10¹³ s⁻¹, where this theory fails and no spread is given. A reaction's rate is how fast an unreacted site is converted for good, if that were its only reaction. A product can fall back until its by-product leaves, or until a further step uses it up, which is assumed to take a second. Only the time that a site spends unreacted is counted, so a rate can exceed that step's. An H atom that splits off an arriving molecule on a metal is assumed not to return. The rate includes the wait for a molecule, so it can't exceed the collisions, and methods that all reach that limit may still differ on the barrier. Tunnelling, other conformers and a weakly bound molecule's free gliding are left out, so the spread isn't the whole error. These are single steps on an ideal face, and not rates of growth.", "celsius": [150, 250, 350], "pressures_Pa": {"precursor": 10, "inhibitor": 100}}, "surfaces": {"W(110)": {"is": "bare W(110)", "work_function_eV": {"r²SCAN+rVV10": 4.99}}, "Si₃N₄": {"is": "amorphous Si₃N₄ with 4.3 NH₂ and 4.3 NH per nm²", "note": "This is one patch of 1.2 nm² of one glass, whose sites differ from each other and from other patches'. Its top has tetrahedra that share an edge, which may be unusually reactive.", "slab's_band_edges_from_the_vacuum_eV": {"r²SCAN+rVV10": {"highest_filled": -4.53, "lowest_empty": -0.76}, "HSE06-D3(BJ)": {"highest_filled": -5.15, "lowest_empty": -0.75}}}}, "precursor_on_the_clean_surfaces": {"W(110)": {"cell": "1.13 nm², 64 atoms before the gas, 3×3 k-points and 510 eV", "whole_molecule": {"held_by": "3 bonds between its Hf and the face's W and 3 bonds between its N and the face's W", "shortest_distances_Å": {"its Hf to the face's W": 2.97, "its N to the face's W": 2.3}, "its_most_stretched_bond": "Hf–N, by 7%", "bader_charge_of_the_bound_molecule_e": -0.37, "binding_energy_eV": {"r²SCAN+rVV10": -4.02, "rev-vdW-DF2": -3.41, "optB88-vdW": -3.36, "spread": "0.66 eV (16%)"}, "vibrations": "calculated", "desorption": {"log10_prefactor_per_second_at_250_C": 23.8, "log10_rate_constant_per_second": {"r²SCAN+rVV10": [-23.7, -14.6, -8.5], "rev-vdW-DF2": [-16.6, -8.8, -3.6], "optB88-vdW": [-15.9, -8.3, -3.2], "spread": [7.8, 6.3, 5.3]}}}, "fastest_reaction_by_r²SCAN+rVV10_at_250_C": {"equation": "Hf(NMe₂)₄ → C₈H₂₃HfN₄* + H*, by C–H scission", "sort": "scission of one of its C–H bonds", "lengths_at_its_top_Å": {"C–H, parting": 1.48}, "bader_charge_of_the_gas's_atoms_at_its_end_e": -1.24, "barrier_eV": {"r²SCAN+rVV10": 0.4, "rev-vdW-DF2": 0.37, "optB88-vdW": 0.44, "spread": "0.07 eV (18%)"}, "top_eV": {"r²SCAN+rVV10": -3.62, "rev-vdW-DF2": -3.04, "optB88-vdW": -2.92, "spread": "0.70 eV (19%)"}, "vibrations": "calculated", "log10_prefactor_per_second_at_250_C": 13.2}, "log10_rate_of_the_fastest_reaction_per_site_per_second": {"r²SCAN+rVV10": [4.1, 4.1, 4.0], "rev-vdW-DF2": [4.1, 4.1, 4.0], "optB88-vdW": [4.1, 4.1, 4.0], "spread": [0.0, 0.0, 0.0]}, "other_reactions": [{"equation": "Hf(NMe₂)₄ → Hf(NMe₂)₃* + NMe₂*", "doubts": ["Some of these results are doubtful; see the notes after them."], "r²SCAN+rVV10": {"top_eV": -3.58}, "notes_on_the_results": {"doubts": ["At 250 °C its product mostly falls back.", "One of its bonds parts where no saddle was located, so its saddle is that of another stage."]}}]}, "Si₃N₄": {"cell": "1.16 nm², 105 atoms before the gas, 1×1 k-points and 510 eV", "doubts": ["Some of these results are doubtful; see the notes after them."], "whole_molecule": {"held_by": "1 bond between its N and the face's Si and 2 bonds between its Hf and the face's N", "shortest_distances_Å": {"its N to the face's Si": 1.94, "its Hf to the face's N": 2.43}, "its_most_stretched_bond": "Hf–N, by 20%", "bader_charge_of_the_bound_molecule_e": -0.08, "binding_energy_eV": {"r²SCAN+rVV10": -1.25, "rev-vdW-DF2": -0.98, "optB88-vdW": -1.29, "HSE06-D3(BJ)": -1.34, "ωB97M-V": -1.46, "spread": "0.48 eV (38%)"}, "vibrations": "calculated", "desorption": {"log10_prefactor_per_second_at_250_C": 23.6, "log10_rate_constant_per_second": {"r²SCAN+rVV10": [10.5, 13.0, "at once"], "rev-vdW-DF2": ["at once", "at once", "at once"], "optB88-vdW": [9.9, 12.6, "at once"], "HSE06-D3(BJ)": [9.3, 12.1, "at once"], "ωB97M-V": [7.9, 10.9, 13.0]}}}, "fastest_reaction_by_r²SCAN+rVV10_at_250_C": {"equation": "N–H* + Hf(NMe₂)₄ → N–Hf(NMe₂)₃* + HNMe₂", "doubts": ["Some of these results are doubtful; see the notes after them."], "sort": "exchange of its NMe₂ with the face's N–H", "lengths_at_its_top_Å": {"N–H, parting": 1.32, "H–N, forming": 1.27, "Hf–N, forming": 2.56}, "barrier_eV": {"r²SCAN+rVV10": 0.34, "rev-vdW-DF2": 0.35, "optB88-vdW": 0.35, "HSE06-D3(BJ)": 0.41, "ωB97M-V": 0.47, "spread": "0.13 eV (38%)"}, "top_eV": {"r²SCAN+rVV10": -0.91, "rev-vdW-DF2": -0.63, "optB88-vdW": -0.94, "HSE06-D3(BJ)": -0.93, "ωB97M-V": -0.99, "spread": "0.36 eV (40%)"}, "reaction_energy_with_the_by_product_in_the_gas_eV": {"r²SCAN+rVV10": -0.33, "rev-vdW-DF2": -0.21, "optB88-vdW": -0.4, "HSE06-D3(BJ)": -0.52, "ωB97M-V": -0.39, "spread": "0.31 eV (94%)"}, "the_same_with_the_product_settled_to_a_lower_form_which_the_rates_do_not_use_eV": {"r²SCAN+rVV10": -1.11, "rev-vdW-DF2": -0.92, "optB88-vdW": -1.14, "HSE06-D3(BJ)": -1.28, "ωB97M-V": -1.27, "spread": "0.36 eV (32%)"}, "desorption_barrier_of_the_by_product_eV": {"r²SCAN+rVV10": 0.65, "rev-vdW-DF2": 0.51, "optB88-vdW": 0.64, "HSE06-D3(BJ)": 0.53, "ωB97M-V": 0.73, "spread": "0.22 eV (34%)"}, "vibrations": "calculated", "log10_prefactor_per_second_at_250_C": 13.1, "notes_on_the_results": {"doubts": ["A neighbouring proton served, and at the path's end its group hasn't got the reacting group's own in return.", "On its path the molecule comes near its periodic image, so the values include that contact."]}}, "log10_rate_of_the_fastest_reaction_per_site_per_second": {"r²SCAN+rVV10": [3.3, 1.8, 0.5], "rev-vdW-DF2": [0.6, -0.8, -1.7], "optB88-vdW": [3.8, 2.1, 0.8], "HSE06-D3(BJ)": [3.8, 2.1, 0.7], "ωB97M-V": [3.9, 2.6, 1.1], "spread": [3.3, 3.4, 2.8]}, "other_reactions": [{"equation": "Hf(NMe₂)₄ → HfC₈H₂₄N₄*, with new covalent bonds, with further changes of bonds", "doubts": ["Some of these results are doubtful; see the notes after them."], "r²SCAN+rVV10": {"top_eV": 0.07, "reaction_energy_eV": -2.14}, "notes_on_the_results": {"doubts": ["Bonds other than its own changed too, and the energies include that.", "Its reaction energy is that of a lower form of the product, to which no way was calculated."]}}], "notes_on_the_results": {"doubts": ["The bound molecule has a bond far longer than in the gas (Hf–N, by 20%), so it's only loosely called whole."]}}}, "inhibitor_on_the_clean_surfaces": {"W(110)": {"cell": "1.13 nm², 64 atoms before the gas, 3×3 k-points and 510 eV", "whole_molecule": {"held_by": "6 bonds between its C and the face's W and 1 bond between its S and the face's W", "shortest_distances_Å": {"its C to the face's W": 2.17, "its S to the face's W": 2.47}, "its_most_stretched_bond": "C–C, by 8%", "bader_charge_of_the_bound_molecule_e": -1.09, "binding_energy_eV": {"r²SCAN+rVV10": -3.07, "rev-vdW-DF2": -2.73, "optB88-vdW": -2.54, "spread": "0.53 eV (17%)"}, "vibrations": "calculated", "desorption": {"log10_prefactor_per_second_at_250_C": 18.2, "log10_rate_constant_per_second": {"r²SCAN+rVV10": [-18.1, -11.1, -6.4], "rev-vdW-DF2": [-13.9, -7.8, -3.6], "optB88-vdW": [-11.7, -6.0, -2.1], "spread": [6.4, 5.1, 4.3]}}}, "fastest_reaction_by_r²SCAN+rVV10_at_250_C": {"equation": "thiophene → C₄H₄S*, with its ring open", "doubts": ["Some of these results are doubtful; see the notes after them."], "sort": "scission of its C–S bond", "lengths_at_its_top_Å": {"C–S, parting": 1.85}, "bader_charge_of_the_gas's_atoms_at_its_end_e": -1.67, "barrier_eV": {"r²SCAN+rVV10": 0.08, "rev-vdW-DF2": 0.08, "optB88-vdW": 0.07, "spread": "0.01 eV"}, "top_eV": {"r²SCAN+rVV10": -3.0, "rev-vdW-DF2": -2.65, "optB88-vdW": -2.47, "spread": "0.53 eV (18%)"}, "vibrations": "calculated", "log10_prefactor_per_second_at_250_C": 12.7, "notes_on_the_results": {"doubts": ["Its saddle is very loose, or another motion's."]}}, "log10_rate_of_the_fastest_reaction_per_site_per_second": {"r²SCAN+rVV10": [5.4, 5.4, 5.4], "rev-vdW-DF2": [5.4, 5.4, 5.4], "optB88-vdW": [5.4, 5.4, 5.4], "spread": [0.0, 0.0, 0.0]}, "other_reactions": [{"equation": "thiophene → C₄H₃S* + H*, by C–H scission", "r²SCAN+rVV10": {"top_eV": -2.24}}]}, "Si₃N₄": {"cell": "1.16 nm², 105 atoms before the gas, 1×1 k-points and 510 eV", "whole_molecule": {"held_by": "no bond or hydrogen bond, going by distances", "shortest_distances_Å": {"its H to the face's N": 2.52}, "bader_charge_of_the_bound_molecule_e": -0.01, "binding_energy_eV": {"r²SCAN+rVV10": -0.55, "rev-vdW-DF2": -0.49, "optB88-vdW": -0.62, "HSE06-D3(BJ)": -0.67, "ωB97M-V": -0.61, "spread": "0.18 eV (33%)"}, "vibrations": "calculated", "desorption": {"log10_prefactor_per_second_at_250_C": 15.7, "log10_rate_constant_per_second": {"r²SCAN+rVV10": [10.4, 11.4, 12.1], "rev-vdW-DF2": [11.2, 12.0, 12.6], "optB88-vdW": [9.6, 10.8, 11.5], "HSE06-D3(BJ)": [9.0, 10.3, 11.2], "ωB97M-V": [9.7, 10.8, 11.6], "spread": [2.2, 1.7, 1.4]}}}, "reactions": "None was found, of the sorts that are searched."}}, "inhibitor_layers": {"W(110)": {"form": "a layer of C₄H₄S from thiophene, held by S–W and C–W bonds (thiophene → C₄H₄S*)", "molecules_in_the_cell": 4, "molecules_per_nm2": 2.7, "height_Å": 3.0, "bonds_to_the_face": {"C–W": {"for_each_molecule": 6.8, "mean_Å": 2.32}, "S–W": {"for_each_molecule": 3.0, "mean_Å": 2.5}}, "share_of_the_face_hidden_from_above": 0.85, "widest_opening_from_above_Å": 2.5, "widest_opening_with_one_missing_Å": 3.8, "energy_of_adding_the_first_eV": {"r²SCAN+rVV10": -4.52, "rev-vdW-DF2": -4.1, "optB88-vdW": -3.91, "spread": "0.61 eV (13%)"}}, "Si₃N₄": {"no_layer": "No layer was built, since by r²SCAN+rVV10 the whole molecule leaves within a second even at 100 °C, and no reaction that was found would leave a lasting product within an hour at 1 kPa and up to 400 °C."}}, "precursor_on_a_layer_with_one_molecule_missing": {"W(110)": {"cell": "1.48 nm², with 111 atoms in the slab and its layer, 2×2 k-points and a cutoff of 510 eV", "not_searched": ["No further reaction was searched, since in the learned potential the precursor reacts freely with the face itself."], "whole_molecule": {"held_by": "no bond or hydrogen bond, going by distances", "shortest_distances_Å": {"its H to the face's W": 2.25}, "height_of_its_Hf_above_the_undisturbed_layer's_highest_heavy_atom_Å": 3.3, "bader_charge_of_the_bound_molecule_e": 0.03, "binding_energy_eV": {"r²SCAN+rVV10": -1.13, "rev-vdW-DF2": -0.94, "optB88-vdW": -1.17, "spread": "0.23 eV (20%)"}, "vibrations": "estimated", "desorption": {"log10_prefactor_per_second_at_250_C": 19.1, "log10_rate_constant_per_second": {"r²SCAN+rVV10": [7.0, 9.3, 10.9], "rev-vdW-DF2": [9.2, 11.1, 12.4], "optB88-vdW": [6.5, 8.9, 10.5], "spread": [2.7, 2.2, 1.9]}}}, "fastest_reaction_by_r²SCAN+rVV10_at_250_C": {"equation": "Hf(NMe₂)₄ → C₈H₂₃HfN₄* + H*, by C–H scission", "doubts": ["Some of these results are doubtful; see the notes after them."], "sort": "scission of one of its C–H bonds", "lengths_at_its_top_Å": {"C–H, parting": 1.68}, "barrier_eV": {"r²SCAN+rVV10": 0.67, "rev-vdW-DF2": 0.65, "optB88-vdW": 0.73, "spread": "0.08 eV (12%)"}, "top_eV": {"r²SCAN+rVV10": -0.46, "rev-vdW-DF2": -0.29, "optB88-vdW": -0.44, "spread": "0.17 eV (37%)"}, "vibrations": "estimated", "log10_prefactor_per_second_at_250_C": 12.0, "notes_on_the_results": {"doubts": ["By r²SCAN+rVV10 at 250 °C its H could return within a second, so its rate holds only if that H is carried off."]}}, "log10_rate_of_the_fastest_reaction_per_site_per_second": {"r²SCAN+rVV10": [3.2, 1.9, 1.1], "rev-vdW-DF2": [1.2, 0.3, -0.2], "optB88-vdW": [3.0, 1.8, 1.0], "spread": [2.0, 1.6, 1.3]}}}, "comparison": {"about": "These are calculated steps on ideal slabs, and no forecast of whether or where a film grows, even where the methods agree. A rule that we built on such steps called 22 of 50 published cases of selective deposition rightly (44%), where always saying “no selectivity” gets 25. What follows comes from the same states as the rates above. The precursor's uptake is how often an empty site gains it for at least a second. Where the bound molecule stays that long, every collision is assumed to count, less any that a calculated saddle before that state turns back. Otherwise it's the collisions times the chance of its likeliest reaction that leaves its central atom there. It has a range where a product can fall back or carry that atom off, or where the whole molecule, if it ignored its neighbours, would fill most sites but leaves within a second, as the further step that uses that state up takes a second or no time. Where r²SCAN+rVV10 has a by-product leave within that second, its calculated exit is the further step, and gives no range. By our own criterion the inhibitor stays where a lone molecule takes the layer's form within 100 s at 100 Pa, and then can't return to the gas within a second. A form that loses an H to a metal, or an acidic one to a bare metallic nitride's N or a metal's adsorbed O (whose hop to the metal is assumed), stays instead unless it's over 0.2 eV uphill in free energy, with that H adsorbed or gone as H₂ at 0.1 Pa, and always where we lack the H's energy. The layer is then taken to be complete, unless heat removes one of its molecules, or takes one over the top of a scission on a metal (other than a β hydrogen's), within a second, which may only thin it, and the precursor then has no rate. Nor has it where a form that wouldn't last crosses such a top, or loses one of two fragments other than H, sooner than it returns to the gas. Otherwise, where no form stays the surface is taken to be clean, though a few molecules may still break there, and where only another form does, whose layer wasn't calculated, the precursor has no rate. A layer is full by our own cut-off on what a further molecule gains, and a missing molecule's site is as it was before the inhibitor came. Further bonds, cross-links and reactions of a molecule's leftover ligands are left out, and only a few sorts of loss were searched. A form that has given off a by-product is assumed not to return, though on a hydroxylated oxide it might, by taking a neighbouring OH's proton.", "the_inhibitor's_fate": {"W(110)": {"note": "These leave out its decomposition, which has no calculated rate.", "r²SCAN+rVV10": ["stays unless it decomposes", "stays unless it decomposes", "stays unless it decomposes"], "rev-vdW-DF2": ["stays unless it decomposes", "stays unless it decomposes", "stays unless it decomposes"], "optB88-vdW": ["stays unless it decomposes", "stays unless it decomposes", "stays unless it decomposes"]}, "Si₃N₄": {"r²SCAN+rVV10": ["doesn't stay", "doesn't stay", "doesn't stay"], "rev-vdW-DF2": ["doesn't stay", "doesn't stay", "doesn't stay"], "optB88-vdW": ["doesn't stay", "doesn't stay", "doesn't stay"], "HSE06-D3(BJ)": ["doesn't stay", "doesn't stay", "doesn't stay"], "ωB97M-V": ["doesn't stay", "doesn't stay", "doesn't stay"]}}, "log10_of_the_precursor's_uptake_on_W(110)_over_that_on_Si₃N₄": {"without the inhibitor": {"r²SCAN+rVV10": [0.8, 2.3, 3.5], "rev-vdW-DF2": [3.5, 4.9, 5.8], "optB88-vdW": [0.3, 1.9, 3.3], "spread": [3.2, 3.0, 2.5]}}, "at_250_C": {"the inhibitor": "By r²SCAN+rVV10, on W(110) the inhibitor stays unless it decomposes, and on Si₃N₄ it doesn't stay. On W(110) no rate is given for the layer's loss by heat or H₂O.", "without the inhibitor": "By r²SCAN+rVV10, on W(110) the precursor binds by 4.0 eV and stays, and is assumed to be taken up at every collision, which is an upper limit, as any barrier on its way in is left out. On Si₃N₄ the precursor is taken up by reacting (N–H* + Hf(NMe₂)₄ → N–Hf(NMe₂)₃* + HNMe₂), at about 10^2 s⁻¹. Its calculated uptake is at least tenfold faster on W(110) by all 3 methods. It's over 1 s⁻¹ on both by r²SCAN+rVV10 and optB88-vdW."}}, "run_times": {"about": "Measured hours of all the calculations that this pair draws on, most of which other records share. A card is a GPU.", "programs": ["dft", "dft", "PET-MAD-S 1.6.0", "simple-dftd3 1.7"], "r²SCAN+rVV10": {"core_hours": 726.1}, "rev-vdW-DF2": {"core_hours": 74.42}, "optB88-vdW": {"core_hours": 100.9}, "HSE06-D3(BJ)": {"core_hours": 0.12, "card_hours": 0.06}, "ωB97M-V": {"core_hours": 0.38, "card_hours": 0.11}, "searches, and other runs": {"core_hours": 213.68, "card_hours": 0.14}}}